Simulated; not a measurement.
{"film": "amorphous In–Ga–Zn oxide (In:Ga:Zn = 2:3:1)", "defect": "one H in an oxygen vacancy", "method": "Plane-wave PAW DFT in VASP 6.6.1, with the potentials In_d, Ga_d_GW, Zn, O and H, at 450 eV, in a periodic amorphous cell of about 72 metal atoms, made self-consistent at the one k-point (¼, ¼, ¼). Each run begins with a rough one in PBEsol, which in a charged cell gives a BRMIX warning, as it starts from neutral atoms. Every run is a single point at a structure that r²SCAN relaxed in our DFT code, in a cell that a learned potential had quenched. A defect's structure is a minimum from a search about one site. It needn't be the lowest there, nor its charge the stable one. The cell has one defect for about 100 O, and a uniform background cancels any charge. Its O are matched to the perfect film's by the least movement, which also names any vacant site, and a distance from the defect is from the nearest of that site and its H. r²SCAN and LAK are meta-GGAs, and HSE06 is a screened hybrid. A shift is a core electron's binding energy, as XPS sees it, less its element's mean in the perfect cell. An initial-state shift has no hole, and is that of the depth of r²SCAN's 1s level, for the metals too. A shift with the hole comes from the cost in total energy of taking an electron from one atom's O 1s, In 3d, Ga 2p or Zn 2p shell and out of the cell, while the valence electrons relax, without spin, and the atoms and the other core electrons are held. That cost less the 1s level's depth is set against its mean over eight O, or two atoms of that metal, drawn at random from the perfect cell, and the difference is added to the initial-state shift. A defect's cell is aligned with the perfect one on the levels of the half of the atoms that lie furthest from the defect. The atoms described are any hydroxyl's O, the nearest metal to any H on metal and, where electrons are trapped, the nearby metal or pair of metals whose spheres gain most s electrons in r²SCAN. Beside an H, those must also match the metals that hold the electrons in our DFT code. If that leaves no O or no metal, the most changed one is added, which is that within 4 Å whose 1s level the defect moves most, up or down. In, Ga and Zn count as bonded to O within 2.65, 2.35 and 2.5 Å, and to H within 2.45, 2.2 and 2.25, and H to O within 1.3.", "film's_making": "The film is modelled by 8 cubic, periodic and stoichiometric cells of 174 atoms, with no surface and no hydrogen of their own. A learned potential cooled each from a melt, at 10 K/ps from 1,900 to 700 K, at no pressure. r²SCAN relaxed the cells to zero pressure, though a cube keeps a shear stress of about 1 GPa, and aged them: it put a vacancy (neutral, and +2) or a proton at each O, or a hydride beside each metal atom, relaxed, undid that and relaxed again, and kept any form that was over 0.04 eV lower with no O–O or metal–metal bond. A wider search can still find lower ones. A sputtered or ALD film isn't made so, and its structure may differ.", "known_errors": "An initial-state shift can have the wrong sign beside a defect: in our first 450 or so defects, r²SCAN's hole added 0.4 to 1.0 eV at a hydroxyl, and took 0.3 to 1.0 eV from a metal with trapped electrons, 0.2 ± 0.1 from a hydride's metal and 0.1 ± 0.2 from an O beside a vacancy. Beside a charged defect that was alone, with no free carriers, the shifts would be roughly 0.2 eV higher for each positive charge and lower for each negative one, which can be 100% of them, and that isn't added. The few drawn atoms leave the zero of the shifts with a hole unsure by about 0.04 eV, or 8% of a shift of 0.5 eV. In five defects' cells, a cutoff of 600 eV or four k-points moved r²SCAN's shifts by at most 0.01 eV, or 2% of their mean size. Between gases, such shifts were within about 5% of those of PySCF with all electrons, though each metal had only two or three gases. No larger cell was tried, and no second code has repeated a film.", "lab_check": "Against hydroxyls' measured O 1s shifts in eight crystalline hydroxides and oxyhydroxides, r²SCAN's were 14% (0.16 eV) off on average, mostly too small, which passes our bar of 25%. LAK's and HSE06's were 12% off. In amorphous InGaZnO₄, ZnGa₂O₄ and ZnAl₂O₄, seven separations of O 1s from a metal's line, less the same in that metal's own oxide, were 92% (0.23 eV) off in r²SCAN, which misses that bar, though the sources themselves scatter by 0.1 to 0.3 eV. The shifts of metal–metal bonds in GaSe and InSe had the right sign and were 33% too small, but are too few for a test. No shift at a vacancy or a hydride was checked.", "series": "XPS shifts: single H atoms in oxygen vacancies in amorphous In–Ga–Zn oxide (In:Ga:Zn = 2:3:1)", "cell": {"name": "cell 5, site 104", "atoms_with_no_defect": "In24 Ga36 Zn12 O102", "side_Å": 12.95, "film's_density_g/cm³": 5.81}, "charge": "−1", "hydrogen_is": "H on metal", "metals_about_the_vacant_site_in_the_perfect_film": "In2Ga2", "atoms_within_4_Å_of_the_defect_or_described_below,_by_their_numbers_in_this_cell,_xyz_in_Å": "the vacant site: -0.26 3.32 2.55; H 173: 0.00 0.00 0.00; In 5: -1.28 2.21 2.94; Ga 48: 1.29 1.09 0.18; Zn 65: 0.09 4.16 1.05; Ga 45: -1.12 -1.41 0.02; O 137: -0.21 2.11 1.04; Ga 47: -1.02 4.69 3.71; O 108: 2.32 -0.31 -0.74; O 126: -0.52 5.77 2.29; O 172: 0.41 -2.52 0.25; O 119: -0.78 -1.60 -1.92; O 146: -2.63 -0.14 -0.38; In 6: -1.97 1.92 -0.36; O 95: 0.19 4.28 5.13; O 118: -1.72 -1.24 1.86; O 169: -0.05 0.68 3.75; In 1: 1.36 -2.04 -1.62; Ga 32: 1.67 0.96 3.34; O 87: -1.11 1.79 -2.37; O 131: 2.36 1.26 1.69; O 140: -1.08 3.94 -0.50; O 96: 1.84 2.55 -0.84; O 105: -3.03 1.75 1.69; O 81: -2.19 1.84 4.95; O 151: 1.71 5.14 0.38; O 136: 2.52 2.24 4.47; O 132: -2.50 4.93 4.88; Zn 71: 3.25 3.95 3.82; O 109: -2.58 -2.81 -0.52; O 128: 2.59 5.81 3.36; In 16: -1.56 3.39 6.27; In 7: 0.37 3.40 -2.02; In 12: -3.64 -0.49 1.54", "about_this_form": ["A wider search in r²SCAN has since found a lower form at this site and charge.", "In r²SCAN this form's highest filled level lies over the conduction edge or within 0.3 eV of it, so in a larger cell the band may take its electrons.", "Its H is bonded as at charge +1, and metals nearby trap the two further electrons. Except in Ga-rich films with no In, such forms nearly always lie over their site's form at +1 in HSE06, even with the Fermi level at the conduction edge."], "atoms": [{"line": "O 1s of atom 137", "is": "the most changed O within 4 Å", "neighbours_(and_how_many_O_each_metal_has)": "Ga at 2.01 Å (4 O), Zn at 2.07 Å (4 O), In at 2.18 Å (4 O), In at 2.25 Å (6 O)", "from_the_defect_Å": 1.93, "in_the_perfect_film": "Ga at 1.87 Å (4 O), Ga at 2.04 Å (5 O), In at 2.26 Å (6 O), In at 2.41 Å (5 O)", "moved_from_there_Å": 1.45, "initial-state_shift_in_r²SCAN_eV": -0.55, "of_which_the_change_from_the_perfect_film_eV": -0.79, "shift_with_the_hole_eV": {"r²SCAN": -1.08, "LAK": -1.15, "HSE06": -1.12}}, {"line": "Ga 2p of atom 48", "is": "the nearest metal to an H on metal", "neighbours": "O at 1.87, 1.87, 1.97 and 2.01 Å; H at 1.69 Å; nearest metal Ga at 3.19 Å", "from_the_defect_Å": 1.69, "in_the_perfect_film": "O at 1.84, 1.84, 1.85 and 1.87 Å; nearest metal Ga at 3.21 Å", "moved_from_there_Å": 0.12, "initial-state_shift_in_r²SCAN_eV": -0.48, "of_which_the_change_from_the_perfect_film_eV": -0.29, "shift_with_the_hole_eV": {"r²SCAN": -0.7, "LAK": -0.75, "HSE06": -0.73}}, {"line": "In 3d of atom 5", "is": "a metal with a share of the trapped electrons", "neighbours": "O at 2.12, 2.18, 2.21 and 2.23 Å; nearest metal Ga at 2.61 Å", "from_the_defect_Å": 1.56, "in_the_perfect_film": "O at 2.05, 2.07, 2.11, 2.14 and 2.41 Å; nearest metal Ga at 3.16 Å", "moved_from_there_Å": 0.76, "s_electrons_gained_in_r²SCAN": 0.14, "initial-state_shift_in_r²SCAN_eV": -0.17, "of_which_the_change_from_the_perfect_film_eV": -0.1, "shift_with_the_hole_eV": {"r²SCAN": -0.59, "LAK": -0.66, "HSE06": -0.65}}, {"line": "Ga 2p of atom 47", "is": "a metal with a share of the trapped electrons", "neighbours": "O at 1.86, 1.90 and 1.91 Å; nearest metal In at 2.61 Å", "from_the_defect_Å": 1.95, "in_the_perfect_film": "O at 1.81, 1.88, 1.89 and 1.89 Å; nearest metal In at 2.91 Å", "moved_from_there_Å": 0.36, "s_electrons_gained_in_r²SCAN": 0.09, "initial-state_shift_in_r²SCAN_eV": -0.17, "of_which_the_change_from_the_perfect_film_eV": 0.34, "shift_with_the_hole_eV": {"r²SCAN": -0.7, "LAK": -0.8, "HSE06": -0.75}}], "other_atoms_within_4_Å": {"columns": "the atom (and its neighbours), its distance from the defect in Å, its initial-state shift in r²SCAN, and the change in that from the perfect film, in eV", "rows": ["Zn 65 (4 O) 1.75 0.26 0.40", "Ga 45 (5 O and 1 H, was 5 O) 1.80 -0.24 -0.14", "O 108 (InGa2) 2.46 -0.37 -0.46", "O 126 (Ga2Zn, was Ga2) 2.48 0.04 0.67", "O 172 (In2Ga) 2.56 -0.59 -0.08", "O 119 (In3GaZn, was InGaZn) 2.62 -0.71 0.02", "O 146 (In3Ga) 2.66 -0.03 -0.01", "In 6 (6 O) 2.77 0.05 0.16", "O 95 (InGa2Zn) 2.79 -0.65 -0.03", "O 118 (InGa2) 2.82 0.08 -0.29", "O 169 (In2Ga) 2.91 -0.21 -0.04", "In 1 (6 O) 2.94 -0.03 0.04", "Ga 32 (4 O) 3.15 -0.10 0.02", "O 87 (In2GaZn) 3.17 -0.59 -0.05", "O 131 (Ga2Zn) 3.17 -0.21 -0.23", "O 140 (In3Zn) 3.21 -0.54 -0.19", "O 96 (InGaZn, was InGaZn2) 3.25 -0.69 -0.55", "O 105 (In3Ga) 3.30 0.35 -0.12", "O 81 (In4, was In3) 3.41 -0.31 0.14", "O 151 (InGaZn2) 3.45 0.29 -0.01", "O 136 (GaZn3) 3.55 0.46 0.03", "O 132 (In2GaZn) 3.61 -0.49 0.12", "Zn 71 (4 O) 3.79 0.16 0.07", "O 109 (In2GaZn, was In2Zn) 3.85 -0.10 0.09", "O 128 (Ga2Zn) 3.87 0.35 0.07", "In 16 (6 O) 3.94 0.11 -0.03", "In 7 (6 O) 3.97 -0.17 -0.08", "In 12 (6 O) 3.98 0.12 0.03"]}, "initial-state_shifts_in_r²SCAN_of_the_cell's_101_O": {"mean_change_from_the_perfect_film_of_the_20_within_4_Å_eV": -0.08, "greatest_eV": {"here": 0.92, "at_the_same_sites_in_the_perfect_film": 1.01}, "number_over_+0.8_eV": {"here": 2, "at_the_same_sites_in_the_perfect_film": 2}}, "rough_addition_to_the_shifts_beside_the_defect_if_it_were_alone,_with_no_background_or_free_carriers,_as_a_point_charge_in_the_film's_calculated_static_permittivity_eV": -0.2, "mean_seconds_for_one_hole_on_16_vCPUs,_with_the_last_two_starting_from_r²SCAN's_orbitals": {"the start in PBEsol": 274, "r²SCAN": 438, "LAK": 541, "HSE06": 2993}, "run_times": ["r²SCAN ground state, with core levels and field gradients, in VASP, 2 runs (174 atoms): 561 to 768 s each on 16 vCPUs (Intel Xeon).", "single points with a core hole in r²SCAN, then LAK, then HSE06, in VASP, 4 runs (174 atoms): 3,850 to 4,795 s each on 16 vCPUs (AMD EPYC).", "LAK ground state, with core levels and field gradients, in VASP (174 atoms): 635 s on 16 vCPUs (Intel Xeon).", "HSE06 ground state, with core levels and field gradients, in VASP (174 atoms): 3,057 s on 16 vCPUs (Intel Xeon)."]}